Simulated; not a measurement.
{"material": "amorphous Ge₃₄As₂₆Te₄₀", "nominal_atomic_percent": {"As": 26.0, "Ge": 34.0, "Te": 40.0}, "how_its_cells_were_made": "A learned potential (a NEP) cooled 6 melts of about 100 atoms (starting temperature 1200 K) at 0.7 K/ps, under 0.3 GPa, and another, PET-MAD, annealed them. VASP, in r²SCAN+rVV10 without spin, then relaxed each glass's atoms and volume at 0 K. The melts were cooled under a load, which was chosen to bring six trial glasses near their measured densities. So fast a quench leaves more disorder than a real glass has, and the composition may really crystallise or unmix.", "cell": "Number 5 of 6. One cell's values scatter about the glass's.", "atoms_in_the_cell": {"As": 26, "Ge": 34, "Te": 40}, "structure": {"method": "A learned potential's quench, last relaxed in r²SCAN+rVV10 by our DFT code.", "cubic_cell_side_angstrom": 14.398, "positions_angstrom": {"As": [[12.93, 6.7, 11.52], [8.61, 12.74, 1.58], [5.93, 1.95, 4.17], [6.8, 1.66, 11.22], [8.5, 13.13, 5.23], [10.21, 13.77, 6.89], [12.79, 4.73, 13.08], [3.65, 13.57, 14.31], [12.63, 13.89, 10.25], [3.12, 6.8, 5.48], [13.14, 6.82, 2.06], [6.17, 3.48, 0.41], [9.73, 3.99, 12.35], [5.47, 8.58, 2.86], [7.4, 0.05, 13.02], [9.0, 0.76, 1.84], [9.82, 5.77, 3.81], [6.96, 12.73, 8.83], [10.09, 12.16, 3.55], [9.74, 4.81, 1.52], [3.89, 4.35, 10.4], [12.26, 5.49, 3.97], [4.99, 14.33, 1.86], [10.22, 11.49, 8.01], [6.36, 12.46, 2.73], [3.65, 5.52, 12.57]], "Ge": [[5.8, 1.83, 6.59], [13.55, 3.38, 7.82], [0.59, 7.4, 12.75], [13.76, 12.77, 1.84], [8.69, 0.16, 8.74], [5.53, 12.9, 12.87], [2.89, 7.73, 11.67], [9.81, 9.52, 10.01], [2.71, 12.99, 6.99], [1.06, 9.89, 7.61], [0.84, 10.83, 11.86], [7.29, 3.63, 12.58], [4.04, 5.33, 3.69], [5.06, 9.1, 11.16], [9.51, 8.09, 3.12], [12.96, 2.22, 11.42], [8.25, 0.99, 4.17], [10.32, 4.93, 10.01], [10.34, 8.22, 13.83], [12.7, 10.62, 4.82], [11.47, 6.17, 0.35], [11.67, 10.18, 12.7], [6.84, 1.15, 0.74], [3.52, 8.99, 4.37], [2.17, 1.98, 5.16], [13.65, 12.85, 12.26], [4.43, 2.18, 11.47], [10.2, 14.06, 10.73], [5.3, 10.59, 1.44], [0.04, 5.96, 9.72], [10.66, 9.85, 6.2], [5.08, 13.0, 10.46], [8.04, 2.34, 7.65], [12.55, 11.91, 8.73]], "Te": [[2.5, 13.88, 4.47], [13.3, 5.93, 7.38], [3.73, 10.4, 6.61], [3.85, 2.41, 14.03], [0.65, 0.63, 12.97], [8.38, 9.74, 4.74], [11.35, 2.54, 8.94], [3.16, 0.35, 10.15], [9.73, 2.56, 5.63], [13.92, 0.95, 1.11], [3.58, 10.96, 10.03], [0.84, 5.11, 14.05], [0.02, 8.56, 5.38], [14.16, 12.32, 6.73], [6.37, 10.43, 13.39], [2.25, 7.23, 9.11], [13.99, 1.83, 5.81], [0.85, 3.41, 9.9], [11.87, 9.07, 2.49], [5.23, 7.05, 6.91], [5.59, 13.61, 6.75], [8.15, 7.92, 0.93], [1.36, 10.02, 3.3], [7.93, 4.69, 8.7], [13.45, 9.78, 10.0], [6.52, 4.51, 4.26], [4.02, 6.88, 1.49], [10.48, 1.48, 12.77], [14.11, 9.51, 14.04], [10.05, 7.65, 7.55], [7.69, 8.9, 8.45], [2.3, 3.48, 3.0], [2.87, 11.16, 0.75], [11.67, 3.32, 2.61], [9.05, 7.39, 11.71], [11.83, 12.55, 14.19], [6.05, 5.65, 11.33], [3.54, 3.04, 7.12], [12.05, 13.97, 3.59], [9.12, 11.84, 11.61]]}}, "density": {"method": "The volume that VASP's r²SCAN+rVV10 gave after the learned potential's quench.", "known_error": "It was about 4% under the measured density in 32 chalcogenide glasses and films.", "g_per_cm3": 5.3}, "thermal_conductivity": {"method": "Calculated by the harmonic theory of Allen and Feldman, in r²SCAN+rVV10 without spin, by our plane-wave PAW DFT code. That relaxed the cell's atoms again at its volume, to 0.003 eV/Å, and found its force constants by perturbation theory, at 300 eV and Γ. They were interpolated to 4×4×4 wavevectors. The long-ranged forces of the Born charges are left out in this cell, where the filled and empty levels at that k-point, which may be a defect's, lie within 0.5 eV, and the levels there are smeared by 0.05 eV. A mode's diffusivity sums its couplings to the others by the heat flux, and we gave that sum's delta function a Gaussian's standard deviation of 0.38 meV, which is four spacings of the lower half of the modes. The modes have Bose–Einstein statistics, and the structure is frozen at every temperature. Anharmonicity, the long free paths of sound waves, any electrons' heat and a film's interfaces are left out.", "known_error": "It usually reads low, and it failed its check on changes. For about 35 chalcogenide glasses and films at room temperature, it gave a median of about 0.75 of the measured value, and 0.6 to 1.15 for eight in ten. Most bulk selenides read about 0.7, as did Ge₂Sb₂Te₅, the best-measured film, while one laboratory's films and two Te-rich glasses mostly read high. It followed the changes among bulk Ge–Ga–Se glasses, but among like tellurides it did worse than assuming none. Other temperatures are unchecked, and many such glasses soften or crystallise below 600 K.", "at_300_k_w_per_m_k": 0.152, "along_x_y_and_z_at_300_k_w_per_m_k": [0.141, 0.156, 0.159], "by_temperature_w_per_m_k": {"100 K": 0.14, "150 K": 0.147, "200 K": 0.15, "250 K": 0.151, "300 K": 0.152, "400 K": 0.152, "500 K": 0.153, "600 K": 0.153}}, "run_times": ["r²SCAN+rVV10 relaxation, perturbation theory and Allen–Feldman sums in our DFT code (100 atoms): 1,144 s on 16 vCPUs (AMD EPYC)."]}